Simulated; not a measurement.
{"formula": "VFe5Al2", "space_group": "I4/mmm", "property": "electric field gradients and quadrupole couplings", "method": {"name": "r²SCAN", "program": "dft", "known_error": "In our tests on 74 crystals, none a known magnet or with a U, 83 quadrupole couplings lay typically 10% from the measured ones, but small ones can be far off, and in four salts with nearly degenerate d orbitals Fe's Mössbauer splittings were mostly 1.6 to 3 times too large."}, "notes": ["The gradients are for atoms at rest. Vzz is the tensor's principal value of largest size. A coupling is the size of eQVzz/h, for the isotope's tabulated quadrupole moment Q (Stone, IAEA, INDC(NDS)-0833, 2021). A site's number counts its element's sites in the structure's order.", "The gradients are those of the magnetic state, whose order, uneven filling of the orbitals or slight distortion can give a site a gradient or an asymmetry that the structure's symmetry forbids. Where it makes a site's atoms differ, the largest is given. An NQR line leaves out the hyperfine field of that order, which would split it.", "The remaining notes are on the crystal's structure and ground state.", "r²SCAN puts the magnetic metals Cr, Fe and Co too low in energy beside many of their compounds, so one that has been made can seem unstable, most of all where that element is among its competing phases.", "r²SCAN can give a metal moments that are too large, or that the real one lacks, and can choose the wrong order."], "caution": "Some of these results are doubtful; see the notes after them.", "structure": {"cell": {"a": 4.275, "c": 10.939}, "sites": [["V", "2a", 0, 0, 0], ["Fe", "2b", 0, 0, 0.5], ["Fe", "8g", 0, 0.5, 0.121], ["Al", "4e", 0, 0, 0.2537]], "relaxed_in": "r²SCAN", "starting_structure": "a calculated one from the Alexandria database"}, "values": {"sites": {"V": {"Vzz_1e21_V_per_m2": 1.02, "asymmetry": 0.0, "isotope": "51V", "quadrupole_coupling_size_MHz": 1.29, "highest_NQR_line_MHz": 0.276}, "Fe1": {"Vzz_1e21_V_per_m2": 2.19, "asymmetry": 0.0}, "Fe2": {"Vzz_1e21_V_per_m2": 1.85, "asymmetry": 0.29}, "Al": {"Vzz_1e21_V_per_m2": -1.27, "asymmetry": 0.0, "Vzz_axis": "along c (along its bonds to Fe and V)", "isotope": "27Al", "quadrupole_coupling_size_MHz": 4.5, "highest_NQR_line_MHz": 1.35}}}, "ground_state": {"method": "r²SCAN", "program": "dft", "energy_above_hull_meV_per_atom": 92, "magnetic_order": "ferrimagnetic"}, "notes_on_the_results": {"notes": ["By Löwdin's projections, Al's p orbital along the axis of Vzz holds 1.02 electrons, and the two across it 0.87 each on average. These counts move charge from anions to cations, so they compare only between sites with like neighbours, and to about 0.03 electron. In our tests an imbalance of under 0.2 electron followed the gradient poorly.", "At V, Fe1 and Fe2, a coarser mesh of k-points may change the gradient by up to a quarter, or by 0.04 × 10²¹ V/m² where it is small."]}, "run_times": {"this_property": ["r²SCAN single point with electric field gradients, 2 runs (8 atoms, spin-polarised): 43 s (1,944 k-points) and 93 s (4,000 k-points) on 16 vCPUs (Intel Xeon).", "r²SCAN single point (8 atoms, 864 k-points, spin-polarised): 71 s on 4 vCPUs (Intel Xeon).", "Together these used 41 vCPU-minutes."]}}